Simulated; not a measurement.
{"formula": "C10H10F2S2", "space_group": "P-1", "property": "orbital make-up of the electronic states", "method": {"name": "r²SCAN+rVV10, with Löwdin's projections of the states", "program": "our DFT code", "known_error": "In our tests on 61 crystals, our DFT code and VASP agreed within 0.05 eV on a centre and 1 point on a share nine times in ten, but another choice of orbitals often changes a share by 10 to 60% of itself, and typically moves a centre by 0.1 eV, or by 0.3 for an early metal's d and 0.7 for a metal's p."}, "notes": ["Our DFT code projects the states on free atoms' orbitals, made orthogonal by Löwdin's method, and our own script averages over energy, so counts and shares are approximate.", "A shell's centre is the mean energy of the middle 80% of its filled states, over all its element's atoms, and its marks are the means around their 10% and 90% points. Its count includes its share of the bonds, so a formally empty shell has one too.", "Energies are from the valence-band top, and states are counted down to −12 eV. A shell may have gaps between its marks, so its centre is a mean and needn't be a level. Weight in a distant band can pull a mark far out, and the centre too.", "The shares of the highest filled and the lowest empty state are means over any states that are degenerate with them. Those within 0.3 eV can differ, since a flatter band nearby can outweigh that state.", "The rest of the states lies in shells that aren't named, such as most elements' outer s, or in no orbital, as between the atoms.", "The remaining notes are on the crystal's structure and ground state.", "In a crystal of molecules, the gap in r²SCAN+rVV10 was typically 35 to 45% narrower than by G₀W₀ in our tests."], "caution": "Some of these results are doubtful; see the notes after them.", "structure": {"cell": {"a": 5.18, "b": 7.567, "c": 12.797, "alpha": 83.03, "beta": 84.33, "gamma": 75.15}, "sites": [["C", "2i", 0.0286, 0.4367, 0.2063], ["C", "2i", 0.0157, 0.4229, 0.7168], ["C", "2i", 0.0219, 0.0779, 0.6712], ["C", "2i", 0.1325, 0.1702, 0.0617], ["C", "2i", 0.1041, 0.6923, 0.9403], ["C", "2i", 0.1504, 0.5636, 0.8681], ["C", "2i", 0.2617, 0.2949, 0.204], ["C", "2i", 0.2517, 0.2755, 0.5362], ["C", "2i", 0.2527, 0.0841, 0.5888], ["C", "2i", 0.318, 0.1615, 0.1347], ["H", "2i", 0.0288, 0.9363, 0.7027], ["H", "2i", 0.0619, 0.3379, 0.4999], ["H", "2i", 0.1567, 0.5451, 0.3311], ["H", "2i", 0.1716, 0.8628, 0.3627], ["H", "2i", 0.1734, 0.0687, 0.0055], ["H", "2i", 0.2501, 0.682, 0.9973], ["H", "2i", 0.2368, -0.0008, 0.5271], ["H", "2i", 0.4125, 0.2711, 0.4739], ["H", "2i", 0.4425, 0.0215, 0.6242], ["H", "2i", 0.4998, 0.0523, 0.1404], ["S", "2i", 0.0274, 0.1959, 0.7857], ["S", "2i", 0.3077, 0.4302, 0.6246], ["F", "2i", 0.3793, 0.4308, 0.8702], ["F", "2i", 0.4422, 0.2861, 0.275]], "relaxed_in": "r²SCAN+rVV10", "starting_structure": "a measured one from the Crystallography Open Database"}, "values": {"filled_shells": {"C 2p": {"electrons_per_atom": 2.8, "centre_eV": -5.63, "lower_mark_eV": -10.1, "upper_mark_eV": -1.8}, "H 1s": {"electrons_per_atom": 0.7, "centre_eV": -6.03, "lower_mark_eV": -10.4, "upper_mark_eV": -3.1}, "S 3p": {"electrons_per_atom": 4.0, "centre_eV": -2.42, "lower_mark_eV": -6.6, "upper_mark_eV": -0.2}, "F 2p": {"electrons_per_atom": 5.3, "centre_eV": -6.53, "lower_mark_eV": -9.9, "upper_mark_eV": -3.8}}, "shares_within_0.3_eV_of_the_valence_band_top_percent": {"S 3p": 89, "C 2p": 7, "H 1s": 2, "the rest": 1}, "shares_within_0.3_eV_of_the_conduction_band_bottom_percent": {"C 2p": 83, "S 3p": 6, "F 2p": 2, "H 1s": 1, "the rest": 9}, "shares_of_the_highest_filled_state_percent": {"S 3p": 90, "C 2p": 7, "H 1s": 2, "the rest": 1}, "shares_of_the_lowest_empty_state_percent": {"C 2p": 83, "S 3p": 5, "F 2p": 2, "H 1s": 1, "the rest": 9}}, "ground_state": {"method": "r²SCAN+rVV10", "program": "our DFT code", "energy_above_hull_meV_per_atom": 178, "magnetic_order": "none"}, "notes_on_the_results": {"notes": ["What a shell has below the lowest energy that is counted, as in the 2s bands of N, O and F, is left out, so its count can be short. That limit may run through a band here, so the marks and centres of C 2p and H 1s may depend on it.", "The remaining notes are on the crystal's structure and ground state.", "Its volume ends 8% smaller than in the measured structure from which it began. The calculation leaves out thermal and zero-point expansion."]}, "run_times": {"this_property": ["Our DFT code, r²SCAN+rVV10 single point with density of states (48 atoms, 60 k-points, 440-point k-mesh for the density of states): 1.9 min on 16 vCPUs (AMD EPYC)."]}}